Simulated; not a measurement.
{"step": "cyclo[C(C)CHCHC(CC)CHCH]* → CHCHC(CC)CHCHCC*", "face": "Ru(0001)", "about": "Part of a network of reactions for the thermal atomic layer deposition of Ru on itself. The slab was cut from the crystal at rev-vdW-DF2's lattice (a = 2.711, c = 4.276 Å), and is 6.4 Å thick, with its lowest 50% of atoms held. In rev-vdW-DF2's tests of this slab with Cl, CO and an adatom, a finer k-mesh than the energies' moved an energy of adsorption by up to 0.01 eV (0.5%), a wider cell (where the site was the same) by 0.01 eV (0.6%), and more held layers by 0.07 eV (3.3%), where the percentages are of those energies' mean size.", "method": "Plane-wave PAW DFT in our DFT code. rev-vdW-DF2 made the structures and vibrations, from starts that learned potentials proposed, and r²SCAN+rVV10, optB88-vdW and RPBE are single points on those structures. optB88-vdW is close kin to rev-vdW-DF2, so their agreement shows little, and RPBE has no dispersion, so it binds large fragments too weakly. A star marks what is adsorbed. Each fragment is alone in its cell on a clean face, where a film that grows is crowded and rough. Energies are electronic, with no zero-point energy unless they say so. The slab is Ru64, with its lowest 32 atoms held, in a cell of 1.02 nm² by 22.5 Å, with a dipole correction. Its k-mesh is 2×2 shifted for structures and 3×3 shifted for energies, which are extrapolated from a Gaussian smearing of 0.2 eV. Each energy had a search for lower electronic states. rev-vdW-DF2's also tested for a magnet, and the other methods have spin only where it found one. Wavenumbers are with the slab held still, so by the reduced mass the stretch of a bond to one of its atoms is too low, by up to about half where that atom is much the lighter. Reactants and products are each at their lowest found, and apart, from runs that aren't among those timed here. Atoms count as bonded within 1.22 times the sum of their covalent radii plus 0.1 Å, and hollows of different stacking aren't told apart.", "search": "The learned potential PET-MAD began 18 scans and 40 guesses with the bonds half made, and refined the lowest, which it also tried at 24 other places. Another learned potential climbed from 32 copies of the lowest tops. DFT tried 3 of the lowest paths, and a lower one may exist. Moves between sites and conformers are taken to be faster than the step. One calculator jumped between all these structures, which is the likely cause of any warning on its trajectory's energy.", "known_errors": ["Against 15 barriers of small molecules on Ru, Rh, Ir and NiAl, derived from measurements (three are those of functionals that match molecular beams, one of them RPBE), the mean absolute error was 0.41 eV (46% of the mean size) in rev-vdW-DF2, 0.50 (55%) in r²SCAN+rVV10, 0.35 (39%) in optB88-vdW and 0.16 (18%) in RPBE. On average rev-vdW-DF2 put the 7 from the gas 0.56 eV (77%) too low, the 5 splittings on the surface 0.29 eV (31%) too low and the 3 recombinations 0.28 eV (22%) too high. In rev-vdW-DF2, 29 differences between them of over 0.2 eV (0.87 on average) were 58% off, and 86% had the right sign. So rev-vdW-DF2 missed our pass mark (0.2 eV and 25%, with differences under 50% off and 85% right in sign). RPBE met it. Trends between faces are barely tested. No measured case had a halogen, a precursor or a large ligand, or was on Mo or a silicide.", "A random 162 steps were searched again on PET-MAD alone, about three times as hard and from another seed. In rev-vdW-DF2 its top was over 0.1 eV lower (about 14% of a typical barrier) in 24, and that much higher in 11. Only 10 of the lower ones were converged saddles that lead to the products, and those were at most 0.5 eV lower.", "As a test of the program alone, VASP made r²SCAN+rVV10 single points on the same structures for 1099 steps of smaller fragments without spin. Its barriers differed from our DFT code's by a mean 0.004 eV (0.6% of their mean size), and by at most 0.03."], "outcome": "The top is a saddle that was converged on DFT's forces, with a negative curvature along its mode. DFT relaxations from its two sides gave the structures before and after it. Those could stop at 0.05 eV/Å, so either may be a shelf and no true minimum.", "top_above_the_reactants_eV": {"rev-vdW-DF2": 1.23, "r²SCAN+rVV10": 1.28, "optB88-vdW": 1.28, "RPBE": 1.28, "range": "0.05 eV, 4% of their mean size (0.05 eV without RPBE)"}, "reaction_energy_eV": {"rev-vdW-DF2": 0.6, "r²SCAN+rVV10": 0.55, "optB88-vdW": 0.67, "RPBE": 0.62, "range": "0.12 eV, 20% of their mean size (0.12 eV without RPBE)", "signs": "agree"}, "rates": {"about": "By transition-state theory, at kT/h over the highest in free energy of the top and the two sides, with no tunnelling, diffusion or count of equivalent paths. Where two fragments meet, a constant is per site, and is to be multiplied by both coverages. The adsorbate's atoms vibrate harmonically on a rigid slab, with imaginary modes and those under 50 cm⁻¹ raised to that, which understates the entropy of what is loosely bound.", "°C": [200, 300, 400], "forward": {"rev-vdW-DF2_zero_point_change_to_the_top_eV": -0.12, "rev-vdW-DF2_prefactor_over_the_top_at_300_°C_per_s": "1.8e+13", "log10_rate_constant_per_s": {"rev-vdW-DF2": [1.3, 3.5, 5.0], "r²SCAN+rVV10": [0.8, 3.0, 4.6], "optB88-vdW": [0.8, 3.0, 4.6], "RPBE": [0.8, 3.1, 4.7], "range": [0.5, 0.5, 0.4], "range_without_RPBE": [0.5, 0.5, 0.4]}}, "backward": {"rev-vdW-DF2_zero_point_change_to_the_top_eV": -0.01, "rev-vdW-DF2_prefactor_over_the_top_at_300_°C_per_s": "6.8e+12", "log10_rate_constant_per_s": {"rev-vdW-DF2": [6.1, 7.3, 8.2], "r²SCAN+rVV10": [5.1, 6.4, 7.4], "optB88-vdW": [6.3, 7.5, 8.3], "RPBE": [5.8, 7.1, 7.9], "range": [1.2, 1.1, 0.9], "range_without_RPBE": [1.2, 1.1, 0.9]}}}, "in_rev-vdW-DF2": {"apart": {"cyclo[C(C)CHCHC(CC)CHCH]*": "C to 3 Ru (×3); C to 1 Ru (×6)", "CHCHC(CC)CHCHCC*": "C to 3 Ru (×4); C to 2 Ru; C to 1 Ru (×4)"}, "along_the_path": {"before": {"eV_against_the_top_on_the_structures_mesh": -1.11, "parting_C6–C8_Å": 1.46, "bonded": "C to 3 Ru (×3); C to 1 Ru (×6)"}, "top": {"eV_against_the_top_on_the_structures_mesh": 0.0, "parting_C6–C8_Å": 2.03, "bonded": "C to 3 Ru (×3); C to 1 Ru (×5); C to 2 Ru"}, "after": {"eV_against_the_top_on_the_structures_mesh": -0.38, "parting_C6–C8_Å": 2.67, "bonded": "C to 3 Ru (×4); C to 1 Ru (×4); C to 2 Ru"}}, "at_the_top": {"bonds_to_the_slab_Å": {"C1–Ru(s)": [2.05, 2.11, 2.13], "C2–Ru(s)": [2.2, 2.25, 2.38], "C3–Ru(s)": [2.15], "C4–Ru(s)": [2.23], "C6–Ru(s)": [2.15, 2.2], "C8–Ru(s)": [2.03], "C9–Ru(s)": [2.02, 2.06, 2.15], "C10–Ru(s)": [2.39], "C12–Ru(s)": [2.37]}, "own_bonds_Å": {"C1–C2": 1.37, "C2–C3": 1.47, "C3–C4": 1.49, "C4–C6": 1.44, "C8–C9": 1.41, "C8–C10": 1.43, "C3–C12": 1.45, "C10–C12": 1.46}, "bader_charge_e": -1.66, "bader_charges_e": {"C1": -0.39, "C2": -0.37, "C3": -0.02, "C4": -0.08, "C6": -0.28, "C8": -0.2, "C9": -0.44, "C10": -0.06, "C12": -0.09}, "work_function_eV": {"clean": 5.3, "with_it": 4.58}, "d_band_centre_of_the_bonded_atoms_when_clean_eV": -1.46, "largest_move_of_a_slab_atom_Å": 0.15, "wavenumbers_cm-1": "445i 140 183 214 272 322 337 372 385 393 418 462 473 486 492 537 542 579 643 745 755 780 835 869 913 995 1023 1079 1162 1232 1265 1299 1345 1396 1453 2958 3008 3018 3042", "structure_Å": "C1 0.00 0.00 1.42; C2 0.05 -1.35 1.64; C3 0.37 -2.72 2.05; C4 1.80 -3.13 2.14; H5 2.43 -2.58 2.86; C6 2.18 -4.45 1.75; H7 2.96 -4.99 2.32; C8 0.67 -5.80 1.85; C9 1.19 -7.01 1.37; C10 -0.52 -5.15 2.29; H11 -1.21 -5.68 2.96; C12 -0.68 -3.70 2.17; H13 -1.67 -3.32 2.46; Ru(s) -1.47 -0.76 0.07; Ru(s) 1.39 -0.72 0.00; Ru(s) -0.05 1.61 0.15; Ru(s) -0.07 -3.06 -0.02; Ru(s) 2.69 -3.07 0.11; Ru(s) 1.35 -5.36 -0.01; Ru(s) -0.11 -7.83 0.06; Ru(s) 2.64 -7.77 0.12; Ru(s) -1.37 -5.42 0.07"}}, "run_times": ["a search for a fragment's poses with the learned potential PET-MAD (77 atoms): 442 s on 16 vCPUs (AMD EPYC).", "a search for a step's saddles with the learned potential PET-MAD (77 atoms): 464 s on 16 vCPUs (AMD EPYC).", "rev-vdW-DF2 search for a saddle and its ends in our DFT code, with the learned potential PET-MAD choosing the steps, 2 runs (77 atoms): 353 to 604 s each on 16 vCPUs (AMD EPYC).", "rev-vdW-DF2 relaxation of a slab in our DFT code (64 atoms): 29 s on 16 vCPUs (AMD EPYC).", "rev-vdW-DF2 single point on a slab in our DFT code, with a search for lower electronic states, 3 runs (64 to 77 atoms): 16 to 310 s each on 16 vCPUs (AMD EPYC).", "r²SCAN+rVV10 single point on a slab in our DFT code, with a search for lower electronic states, 2 runs (64 to 77 atoms): 130 to 196 s each on 16 vCPUs (AMD EPYC).", "optB88-vdW single point on a slab in our DFT code, with a search for lower electronic states, 2 runs (64 to 77 atoms): 32 to 64 s each on 16 vCPUs (AMD EPYC).", "RPBE single point on a slab in our DFT code, with a search for lower electronic states, 2 runs (64 to 77 atoms): 24 to 47 s each on 16 vCPUs (AMD EPYC).", "searches for saddles and their ends with a learned potential, and not DFT (77 atoms): 13 s on one shared H100.", "rev-vdW-DF2 force constants of an adsorbate by finite differences in our DFT code, 3 runs (77 atoms): 382 to 554 s each on 16 vCPUs (AMD EPYC)."]}